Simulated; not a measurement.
{"formula": "HgBeS2", "space_group": "Pmn2_1", "property": "refractive index and optical absorption", "method": {"name": "r²SCAN by independent particles, moved to HSE06's gap, without excitons, local fields, phonons or spin–orbit coupling", "program": "dft", "known_error": "In our tests on 54 crystals with direct gaps over 1.2 eV, it missed the refractive index measured below the gap by 3% on average, while Abbe numbers were about a quarter too high, and absorption near the edge was often only half the measured."}, "notes": ["If p, d or f levels of Hg form a band edge, spin–orbit coupling mixes them, which can shrink the spread between polarisations.", "The onsets share the error of HSE06's gap. In our tests on 150 semiconductors to which it gave 1 to 4 eV, HSE06 missed the measured gap by 0.3 eV on average, and was up to about 1 eV too narrow in ionic ones.", "The remaining notes are on the crystal's structure and ground state.", "The gap in r²SCAN is typically 20 to 30% too narrow, by our tests."], "caution": "Some of these results are doubtful; see the notes after them.", "values": {"refractive_index_at_long_wavelengths": 2.53, "electronic_permittivity": 6.42, "refractive_index_at_589_nm": 2.77, "refractive_index_at_589_nm_by_polarisation": {"along a": 2.7, "along b": 2.89, "along c": 2.71}, "birefringence_at_long_wavelengths": 0.228, "birefringence_at_589_nm": 0.184, "abbe_number": null, "onset_of_direct_absorption_at_1_per_μm_eV": 2.22, "onset_above_band_gap_eV": 0.23, "onset_of_direct_absorption_at_10_per_μm_eV": 3.12, "direct_absorption_at_589_nm_per_μm": 0.58, "efficiency_of_an_ideal_solar_cell_0.5_μm_thick_by_direct_absorption_percent": 16.3}, "structure": {"cell": {"a": 3.707, "b": 7.731, "c": 5.376}, "sites": [["Hg", "2a", 0, 0.1528, 0], ["Be", "2a", 0, 0.6089, 0.0094], ["S", "2a", 0, 0.4153, 0.7267], ["S", "2a", 0, 0.8467, 0.8293]], "relaxed_in": "r²SCAN", "starting_structure": "a calculated one from the Alexandria database"}, "ground_state": {"method": "r²SCAN", "program": "dft", "energy_above_hull_meV_per_atom": 84, "magnetic_order": "none"}, "notes_on_the_results": {"notes": ["Every transition is moved up by 0.59 eV, which makes the least direct gap 2.05 eV, as in HSE06. The band gap in HSE06 is 1.98 eV, and without phonons nothing is absorbed between the two.", "The transition across r²SCAN's least direct gap, at Γ, is allowed: its Kane energy 2|p|²/m is 1.31 eV, as a mean over polarisations (3.9 along a, 0.00 along b and 0.00 along c).", "Some polarisation reaches 1 per μm at 2.07 eV, and at 2.60 eV all of them do, a spread of 0.53 eV. By axis, it is first reached at 2.07 eV along a, 2.53 eV along b and 2.60 eV along c.", "Up to 9 eV, the mean ε₂, smoothed by 0.1 eV, has peaks of 6.5 at 5.1 eV and 11 at 7.6 eV.", "Light of 589 nm lies above the direct gap, so the index there is the real part of a complex one, which we haven't tested and which can change fast with the wavelength. The mean index rises by 0.2127 from 656 to 486 nm, for an Abbe number of 8.3, which doesn't count, since the crystal absorbs at or near those wavelengths.", "Sunlight (AM1.5G) offers 14.9 mA/cm² above the band gap of 1.98 eV, of which a film 500 nm thick on a mirror, with no reflection at its front, absorbs 10.5 by direct transitions. With only the radiative loss of a perfect absorber with that gap, a film's efficiency would be 16.3%."]}, "run_times": {"this_property": ["HSE06 single point with band energies (8 atoms, 108 k-points, bands at 4 k-points): 20 s on 16 vCPUs (AMD EPYC).", "r²SCAN single point with independent-particle optics (8 atoms, 108 k-points, 65 bands, k·p interpolation between the k-points): 32 s on 4 vCPUs (AMD EPYC).", "r²SCAN single point with independent-particle optics (8 atoms, 108 k-points, 1 k-point for the optics, 12 empty bands): 14 s on 4 vCPUs (AMD EPYC).", "Together these used 8.4 vCPU-minutes."]}}